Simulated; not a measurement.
{"formula": "Li4NiRuO6", "space_group": "C2", "property": "altermagnetism and spin splitting", "method": {"name": "r²SCAN+U (U = 2.4 eV on Ni)", "program": "dft", "known_error": "Its classing of a given order agreed with a second analysis for all 137 antiferromagnets in our tests, so it is as sure as the calculated order and structure."}, "notes": ["The remaining notes are on the crystal's structure and ground state.", "r²SCAN+U can choose the wrong magnetic order, or give one to a crystal that really has none."], "caution": "The crystal's structure or ground state is in some doubt; see the notes after the results.", "values": {"is_altermagnet": false, "largest_spin_moment_within_a_sphere_μB": 1.5}, "structure": {"cell": {"a": 5.074, "b": 8.605, "c": 5.082, "beta": 110.71}, "sites": [["Li", "2a", 0, 0, 0], ["Li", "2a", 0, 0.3244, 0], ["Li", "2a", 0, 0.6466, 0], ["Li", "2b", 0, 0.1599, 0.5], ["Ni", "2b", 0, 0.4947, 0.5], ["Ru", "2b", 0, 0.8309, 0.5], ["O", "4c", 0.2219, 0.6589, 0.7314], ["O", "4c", 0.2495, 0.8374, 0.2816], ["O", "4c", 0.2419, 0.9841, 0.7426]], "relaxed_in": "r²SCAN+U (U = 2.4 eV on Ni)", "starting_structure": "a calculated one from the Open Quantum Materials Database"}, "ground_state": {"method": "r²SCAN+U", "program": "dft", "energy_above_hull_meV_per_atom": 1, "magnetic_order": "antiferromagnetic"}, "notes_on_the_results": {"notes": ["In the calculated order, spins are opposed in 1/3 of the Ni–Ru pairs at 2.90 Å. The real crystal's pattern can be another.", "It isn't an altermagnet, since a translation takes one spin's atoms to the other's, which makes the two spins' bands the same at every k-point. None of the orders that were searched is one.", "The remaining notes are on the crystal's structure and ground state.", "The crystal has moments on Ru, which has no U, and in our tests on such compounds the gap in r²SCAN+U was typically a third of HSE06's.", "The ground state leaves out spin–orbit coupling, which is strong on Ru, and can change or remove the moments, and with them the order and any gap."]}}